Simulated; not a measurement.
{"formula": "Mg4NF5", "space_group": "C2/m", "property": "infrared spectrum", "method": {"name": "r²SCAN, from the harmonic vibrations at Γ and the Born charges", "program": "dft", "known_error": "In our tests of r²SCAN on 200 measured infrared and Raman lines of 41 crystals, half of the frequencies were within 1.6% and nine in ten within 7%, soft ones worst, but no intensity was compared with a measurement."}, "notes": ["By symmetry, the optical modes are 8Ag + 4Bg, seen in Raman spectra alone; and 5Au + 10Bu, seen in infrared spectra alone.", "Only a few kinds of bond are examined in naming a mode's motion, so it may also stretch others.", "The lines are at their harmonic, transverse frequencies. Stability away from Γ wasn't calculated. Intensities are areas, averaged over directions and for a mole of the formula as it's written. A relative one has the largest as 100, and is null where symmetry forbids the line. Brackets give the direction of the field that is absorbed. Only the main shares of the kinetic energy are given.", "The remaining notes are on the crystal's structure and ground state.", "The gap of a halide in r²SCAN is typically 25 to 35% too narrow, by our tests."], "caution": "Some of these results are doubtful; see the notes after them.", "structure": {"cell": {"a": 12.768, "b": 3.092, "c": 5.915, "beta": 106.16}, "sites": [["Mg", "4i", 0.1694, 0, 0.1277], ["Mg", "4i", 0.4976, 0, 0.2349], ["N", "2a", 0, 0, 0], ["F", "2c", 0, 0, 0.5], ["F", "4i", 0.3259, 0, 0.1243], ["F", "4i", 0.3325, 0, 0.668]], "relaxed_in": "r²SCAN", "starting_structure": "a calculated one from the Alexandria database"}, "values": {"infrared_active_lines": 15, "strongest_line_cm-1": 563, "its_intensity_km_per_mol": 583, "total_intensity_km_per_mol": 3610, "highest_polar_longitudinal_frequency_cm-1": 707, "lines": [{"frequency_cm-1": 57, "symmetry": "Au (∥ b)", "relative_intensity": 19, "raman_active": false, "kinetic_energy": "F 90%", "motion": "stretches Mg–F"}, {"frequency_cm-1": 148, "symmetry": "Ag", "relative_intensity": null, "raman_active": true, "kinetic_energy": "Mg 60%, F 40%"}, {"frequency_cm-1": 168, "symmetry": "Bu (⊥ b)", "relative_intensity": 6, "raman_active": false, "kinetic_energy": "F 63%, Mg 30%"}, {"frequency_cm-1": 186, "symmetry": "Bg", "relative_intensity": null, "raman_active": true, "kinetic_energy": "Mg 57%, F 43%"}, {"frequency_cm-1": 192, "symmetry": "Au (∥ b)", "relative_intensity": 26, "raman_active": false, "kinetic_energy": "F 89%"}, {"frequency_cm-1": 203, "symmetry": "Bu (⊥ b)", "relative_intensity": 2, "raman_active": false, "kinetic_energy": "F 92%"}, {"frequency_cm-1": 234, "symmetry": "Au (∥ b)", "relative_intensity": 4, "raman_active": false, "kinetic_energy": "Mg 73%, F 20%"}, {"frequency_cm-1": 245, "symmetry": "Ag", "relative_intensity": null, "raman_active": true, "kinetic_energy": "F 77%, Mg 23%"}, {"frequency_cm-1": 252, "symmetry": "Bu (⊥ b)", "relative_intensity": 15, "raman_active": false, "kinetic_energy": "F 76%, Mg 23%"}, {"frequency_cm-1": 257, "symmetry": "Bg", "relative_intensity": null, "raman_active": true, "kinetic_energy": "F 65%, Mg 35%"}, {"frequency_cm-1": 272, "symmetry": "Ag", "relative_intensity": null, "raman_active": true, "kinetic_energy": "F 65%, Mg 35%", "motion": "stretches Mg–F"}, {"frequency_cm-1": 277, "symmetry": "Bg", "relative_intensity": null, "raman_active": true, "kinetic_energy": "Mg 65%, F 35%"}, {"frequency_cm-1": 288, "symmetry": "Bu (⊥ b)", "relative_intensity": 68, "raman_active": false, "kinetic_energy": "F 58%, Mg 42%", "motion": "stretches Mg–F"}, {"frequency_cm-1": 305, "symmetry": "Bu (⊥ b)", "relative_intensity": 60, "raman_active": false, "kinetic_energy": "F 70%, Mg 29%", "motion": "stretches Mg–F"}, {"frequency_cm-1": 310, "symmetry": "Ag", "relative_intensity": null, "raman_active": true, "kinetic_energy": "F 56%, Mg 44%"}, {"frequency_cm-1": 369, "symmetry": "Bu (⊥ b)", "relative_intensity": 56, "raman_active": false, "kinetic_energy": "F 56%, Mg 44%", "motion": "stretches Mg–F"}, {"frequency_cm-1": 387, "symmetry": "Bu (⊥ b)", "relative_intensity": 43, "raman_active": false, "kinetic_energy": "F 58%, Mg 41%", "motion": "stretches Mg–F"}, {"frequency_cm-1": 390, "symmetry": "Ag", "relative_intensity": null, "raman_active": true, "kinetic_energy": "Mg 69%, F 31%"}, {"frequency_cm-1": 413, "symmetry": "Au (∥ b)", "relative_intensity": 84, "raman_active": false, "kinetic_energy": "F 54%, Mg 46%", "motion": "stretches Mg–F"}, {"frequency_cm-1": 420, "symmetry": "Bg", "relative_intensity": null, "raman_active": true, "kinetic_energy": "F 57%, Mg 43%", "motion": "stretches Mg–F"}, {"frequency_cm-1": 435, "symmetry": "Ag", "relative_intensity": null, "raman_active": true, "kinetic_energy": "F 97%", "motion": "stretches Mg–F"}, {"frequency_cm-1": 446, "symmetry": "Bu (⊥ b)", "relative_intensity": 46, "raman_active": false, "kinetic_energy": "Mg 77%, F 22%", "motion": "stretches Mg–F"}, {"frequency_cm-1": 497, "symmetry": "Ag", "relative_intensity": null, "raman_active": true, "kinetic_energy": "Mg 81%, F 19%", "motion": "stretches Mg–F"}, {"frequency_cm-1": 512, "symmetry": "Ag", "relative_intensity": null, "raman_active": true, "kinetic_energy": "Mg 86%"}, {"frequency_cm-1": 563, "symmetry": "Au (∥ b)", "relative_intensity": 100, "raman_active": false, "kinetic_energy": "N 84%, Mg 15%", "motion": "stretches Mg–N"}, {"frequency_cm-1": 603, "symmetry": "Bu (⊥ b)", "relative_intensity": 40, "raman_active": false, "kinetic_energy": "N 85%", "motion": "stretches Mg–N"}, {"frequency_cm-1": 635, "symmetry": "Bu (⊥ b)", "relative_intensity": 48, "raman_active": false, "kinetic_energy": "N 89%", "motion": "stretches Mg–N"}]}, "ground_state": {"method": "r²SCAN", "program": "dft", "energy_above_hull_meV_per_atom": 93, "magnetic_order": "none"}, "notes_on_the_results": {"notes": ["The second strongest line, at 413 cm⁻¹, is 84% as strong as the strongest, so a small error could make them change places.", "The Born charges, as means over directions and each element's atoms, are 1.90 for Mg, −1.94 for N and −1.13 for F. A line's dipole needn't follow from the mean Born charges, since their principal values run from −1.76 to −0.61 for F."]}, "run_times": {"this_property": ["r²SCAN DFPT Γ-point phonons, permittivity and Born charges with their ground state (10 atoms, 135 k-points, further k-points of its own for the field's response): 63 s on 16 vCPUs (Intel Xeon)."]}}